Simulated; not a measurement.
{"formula": "Hf4AlC2Sb", "space_group": "P-6m2", "property": "Mössbauer parameters", "of": {"nucleus": "121Sb"}, "method": {"name": "r²SCAN", "program": "dft", "known_error": "In our tests its isomer shifts missed 16 measured ones by 0.5 mm/s on average, and its quadrupole couplings missed 83 measured ones of various elements, three of them Sb's, by 10% in the median."}, "notes": ["The parameters are for atoms at rest. Velocities are for the γ ray of 37.13 keV. The coupling is eQVzz, for the ground level's tabulated quadrupole moment Q of −543 mb (Stone, IAEA, INDC(NDS)-0833, 2021).", "The isomer shift is against InSb, from the density at the nucleus by a straight line that is fitted to the measured shifts of 16 sites. In our tests that line put InSb itself at +0.47 mm/s, and not at zero. How well it ranks similar crystals hasn't been tested.", "Spin–orbit coupling is left out, which can move the gradients at and beside Hf and Sb. In our tests it moved some heavy elements' by next to nothing, and Bi's in Bi₂Se₃ by over half."], "structure": {"cell": {"a": 3.328, "c": 14.108}, "sites": [["Hf", "2g", 0, 0, 0.3373], ["Hf", "2h", "1/3", "2/3", 0.1633], ["Al", "1a", 0, 0, 0], ["C", "2i", "2/3", "1/3", 0.2514], ["Sb", "1d", "1/3", "2/3", 0.5]], "relaxed_in": "r²SCAN", "starting_structure": "a calculated one from the Open Quantum Materials Database"}, "values": {"sites": {"Sb": {"isomer_shift_mm_per_s": 0.27, "quadrupole_coupling_mm_per_s": 8.58, "Vzz_1e21_V_per_m2": -19.6, "asymmetry": 0, "Vzz_axis": "along c"}}}, "ground_state": {"method": "r²SCAN", "program": "dft", "energy_above_hull_meV_per_atom": 44, "magnetic_order": "none"}, "notes_on_the_results": {"notes": ["By Löwdin's projections, Sb's valence shell holds 1.55 s and 3.53 p electrons, of which the p orbital along the axis of Vzz holds 1.31 electrons, and the two across it 1.11 each on average. These counts move charge from anions to cations, so they compare only between sites with like neighbours, and to about 0.03 electron. In our tests such counts followed large changes of a gradient, but not always those of about 10%. In a few test crystals an s electron was worth about −19 mm/s of shift, and a p electron +1."]}, "run_times": {"this_property": ["r²SCAN single point with electric field gradients (8 atoms, 3,750 k-points): 23 s on 16 vCPUs (AMD EPYC).", "r²SCAN single point with electric field gradients (8 atoms, 1,805 k-points): 46 s on 4 vCPUs (AMD EPYC).", "r²SCAN single point (8 atoms, 900 k-points): 40 s on 4 vCPUs (AMD EPYC).", "Together these used 12 vCPU-minutes."]}}